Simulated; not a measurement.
{"formula": "Zn2Ni3O8", "space_group": "P6_3mc", "property": "surface energy and band edges", "of": {"face": "(1 0 -1 1)", "terminations": ["O (out of 3 O), with O at 0.10 Å and Zn at 0.63 Å beneath it as cut", "2 O, with 2 O (out of 3 O) at 0.21 Å and Zn at 0.31 Å beneath it as cut"]}, "method": {"name": "r²SCAN+U (U = 2.4 eV on Ni) on a slab", "program": "dft"}, "notes": ["The cut isn't flat, but goes round some atoms.", "The cut breaks 10.3 Ni–O (1.84 to 1.91 Å) and 6.9 Zn–O (1.89 to 2.13 Å) bonds per nm², for the two new faces together.", "The slab's two sides differ, so its energy and stress are their means, and any pair of numbers is in the order of the terminations.", "With a U, the d or f electrons at a face may have several states, and no other was sought.", "The slab is bare and stoichiometric. A learned potential (PET-OMat) chose its cut.", "The remaining notes are on the crystal's structure and ground state.", "In a compound of low-spin Fe, Co or Ni without moments, the gap in r²SCAN+U can be too wide as well as too narrow."], "caution": "Some of these results are doubtful; see the notes after them.", "values": {"mean_surface_energy_J_per_m2": null, "ionisation_energy_eV": null, "electron_affinity_eV": null}, "structure": {"cell": {"a": 5.658, "c": 9.08}, "sites": [["Zn", "2b", "1/3", "2/3", 0], ["Zn", "2b", "1/3", "2/3", 0.384], ["Ni", "6c", 0.1647, 0.8353, 0.6728], ["O", "2a", 0, 0, 0.0706], ["O", "2b", "1/3", "2/3", 0.7782], ["O", "6c", 0.1554, 0.8446, 0.2786], ["O", "6c", 0.4813, 0.5187, 0.5554]], "relaxed_in": "r²SCAN+U (U = 2.4 eV on Ni)", "starting_structure": "a calculated one from the Alexandria database", "slab": {"atoms": 130, "thickness_A": 21.6, "surface_cell": {"a": 5.66, "b": 10.7, "gamma": 74.7}}}, "ground_state": {"method": "r²SCAN+U", "program": "dft", "energy_above_hull_meV_per_atom": 104, "magnetic_order": "none"}, "notes_on_the_results": {"notes": ["As cut, the slab has an electric field inside, from a polar cut or from charge that passes between its sides, and it wasn't relaxed. Another termination of this face needn't have one. Such a field tilts a slab's levels, and makes its energy depend on its thickness. So its figures are unreliable, and none is given as a value.", "The remaining notes are on the crystal's structure and ground state.", "Another structure of this formula, one from the Materials Project in space group C2/m, lies 22 meV per atom below the crystal."], "on_the_method": {"known_error": "None applies, since it gives no value."}}, "run_times": {"this_property": ["The learned potential PET-OMat, first guess at the structure, which DFT may not use (26 atoms): 10 s on 4 vCPUs (AMD EPYC).", "The learned potential PET-OMat, screening and relaxations of candidate slabs, 8 runs: from 10 s (at most 128 atoms) to 5.7 min (at most 200 atoms, 5 faces) on 16 vCPUs, summing to 21 min.", "r²SCAN+U single point, 28 runs: from 19 s (26 atoms, 800 k-points) to 22 min (156 atoms, 40 k-points, cell with vacuum) on 16 vCPUs, summing to 2.4 h.", "r²SCAN+U single point, 3 runs (26 atoms): from 36 s (100 k-points) to 3.0 min (165 k-points) on 4 vCPUs (Intel Xeon), summing to 5.8 min.", "r²SCAN+U single point, 2 runs (234 atoms, 30 k-points, cell with vacuum): 16 min each on 32 vCPUs (Intel Xeon).", "r²SCAN+U relaxation in a fixed cell, 6 runs (cell with vacuum): from 66 s (78 atoms, 12 k-points, 12 steps) to 4.8 min (130 atoms, 28 k-points, 4 steps) on 16 vCPUs, summing to 16 min.", "r²SCAN+U single point with band energies, 2 runs (130 atoms, 60 k-points, bands at 18 k-points, cell with vacuum): 5.1 to 8.2 min each on 16 vCPUs.", "r²SCAN+U single point with band energies, 2 runs (26 atoms, bands at 1 k-point): 28 s (75 k-points) and 37 s (100 k-points) on 4 vCPUs (Intel Xeon).", "HSE06 single point with band energies (26 atoms, 75 k-points, bands at 1 k-point): 32 s on 16 vCPUs (AMD EPYC).", "HSE06 single point, 2 runs (78 atoms, 12 k-points, cell with vacuum): 4.2 to 4.4 min each on 16 vCPUs (AMD EPYC).", "Together these used 71 vCPU-hours.", "These runs were for 10 cuts of its faces together."]}}